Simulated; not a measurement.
{"formula": "CoSi2", "space_group": "Cmce", "property": "pair of antisites", "of": {"defect": "Co and Si on each other's sites", "charge": 0}, "method": {"name": "r²SCAN supercell, relaxed in a fixed cell", "program": "dft", "known_error": "It wasn't checked against measurement; in our tests larger cells changed it by up to 0.52 eV, and may change it by more where the two atoms aren't neighbours or leave their sites."}, "notes": ["Two nearby atoms of unlike elements, from among Co and Si, were exchanged in a supercell of 72 atoms that repeats every 10.3 Å, and all atoms were relaxed in the fixed cell.", "An element's sites are numbered in the order in which the structure lists them.", "The remaining notes are on the crystal's structure and ground state.", "r²SCAN puts the magnetic metals Cr, Fe and Co too low in energy beside many of their compounds, so one that has been made can seem unstable, most of all where that element is among its competing phases."], "values": {"energy_to_exchange_two_nearby_atoms_eV": 2.78}, "structure": {"cell": {"a": 10.325, "b": 5.329, "c": 5.329}, "sites": [["Co", "8d", 0.1187, 0, 0], ["Si", "8e", 0.25, 0.2459, 0.25], ["Si", "8f", 0, 0.1594, 0.3405]], "relaxed_in": "r²SCAN", "starting_structure": "a calculated one from the Alexandria database"}, "ground_state": {"method": "r²SCAN", "program": "dft", "energy_above_hull_meV_per_atom": 61, "magnetic_order": "none"}, "notes_on_the_results": {"notes": ["The cheapest pair is Co–Si1 (2.31 Å), whose exchange takes 2.78 eV.", "The mean distance to the atoms that were nearest to each site goes from 2.35 to 2.43 Å with Si on Co's site (2 Co and 7 Si, which end at 2.24 to 2.52 Å) and from 2.32 to 2.36 Å with Co on Si1's site (1 Si and 3 Co, which end at 2.24 to 2.43 Å).", "The exchanged atoms' moments: Co +1.7 μB, against +0.0 on its own site. Each is counted in a sphere whose size follows the atom's shortest bond, so part of a change can come from that. It has a moment of 2.60 μB.", "A learned potential (PET-OMat) gave DFT its first guesses, and found no other low minimum by pushing the atoms around this pair, leaving aside any in which it goes back. Also relaxed: Co–Si1 (2.33 Å), 0.06 eV higher; Co–Si2 (2.35 Å), 0.22 eV higher. Part of that comparison is only on the relaxation's coarser k-points.", "The remaining notes are on the crystal's structure and ground state.", "The crystal lies 61 meV per atom above another structure of this formula, a measured one (COD 1008148) in space group Fm-3m."]}, "run_times": {"this_property": ["The learned potential PET-OMat, relaxations of a supercell with an antisite pair (72 atoms, 3 defect positions): 35 s on 16 vCPUs (AMD EPYC).", "r²SCAN relaxation in a fixed cell, 6 runs (72 atoms, 16 k-points): from 47 s (4 steps) to 2.2 min (spin-polarised, 6 steps) on 16 vCPUs (AMD EPYC), summing to 7.8 min.", "r²SCAN single point, 7 runs: from 44 s (12 atoms, 1,080 k-points) to 11 min (72 atoms, 180 k-points, spin-polarised) on 16 vCPUs (AMD EPYC), summing to 27 min.", "r²SCAN single point (12 atoms, 96 k-points): 7 s on 4 vCPUs (AMD EPYC).", "Together these used 9.5 vCPU-hours.", "Its runs, timed or not, include those on the perfect crystal."]}}